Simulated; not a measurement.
{"formula": "Hf3Nb2Ga3", "space_group": "P6_3/mcm", "property": "phonon spectrum", "method": {"name": "harmonic phonons by finite displacements in r²SCAN", "program": "The DFT code for the forces and phonopy 4.13 for the interpolation, with our own scripts for the force constants and sums", "known_error": "In our tests on crystals that r²SCAN makes metals without moments, the entropy at 298 K was typically 2% from the measured one and at worst 13% too low (13 crystals), the highest optical frequency at Γ, without any longitudinal shift, typically 4% and at worst 14% (14), and the zone's boundary wasn't tested."}, "notes": ["The force constants are from frozen waves at 4 distinct wavevectors, on a superlattice that is at least 10 Å across.", "The electrons are smeared by 0.15 eV, which weakens any anomaly that comes from the Fermi surface.", "The sums over the modes are given whether or not the crystal survives to each temperature, and leave out anharmonicity, thermal expansion and the electrons' part.", "The k-points can move a metal's low modes far: in our tests a denser mesh raised one by half in one metal, and made a large imaginary one real in another.", "An instability that the Fermi surface causes between the calculated wavevectors could be missed, as could a weak one to a uniform strain.", "The Debye temperature is that of a Debye spectrum with the same mean frequency, and can lie far from the usual one, which rests on the sound waves.", "The dispersion's lines are in the reciprocal axes of the conventional cell, and run from Γ up to the wave that doubles the primitive cell. A point with * is interpolated, which is least sure for the lowest branches, and can make a real mode imaginary.", "The values leave out spin–orbit coupling."], "structure": {"cell": {"a": 7.9, "c": 5.437}, "sites": [["Hf", "6g", 0.2472, 0, 0.25], ["Nb", "4d", "1/3", "2/3", 0], ["Ga", "6g", 0.6039, 0, 0.25]], "relaxed_in": "r²SCAN", "starting_structure": "a measured one from the Crystallography Open Database"}, "values": {"has_imaginary_modes": false, "highest_frequency_cm-1": 290, "optical_frequencies_at_gamma_cm-1": [67, 67, 86, 86, 95, 95, 102, 108, 108, 108, 116, 116, 116, 119, 122, 122, 123, 127, 141, 141, 154, 154, 155, 166, 166, 177, 187, 204, 204, 205, 209, 211, 222, 222, 224, 224, 224, 224, 231, 232, 232, 246, 246, 277, 290], "frequencies_at_zone_boundary_cm-1": {"M": [58, 60, 63, 72, 79, 80, 86, 91, 94, 96, 98, 100, 102, 109, 116, 121, 123, 124, 125, 133, 134, 141, 147, 149, 151, 155, 167, 169, 178, 182, 200, 202, 205, 210, 210, 211, 216, 219, 220, 223, 223, 224, 230, 241, 250, 251, 282, 283], "A": [72, 72, 72, 72, 103, 103, 106, 106, 106, 106, 112, 112, 113, 113, 113, 113, 119, 119, 119, 119, 121, 121, 152, 152, 164, 164, 164, 164, 181, 181, 195, 195, 195, 195, 198, 198, 216, 216, 227, 227, 227, 227, 245, 245, 245, 245, 257, 257], "L": [78, 78, 81, 81, 91, 91, 101, 101, 105, 105, 110, 110, 111, 111, 116, 116, 119, 119, 122, 122, 132, 132, 142, 142, 158, 158, 178, 178, 183, 183, 190, 190, 199, 199, 200, 200, 217, 217, 224, 224, 226, 226, 244, 244, 249, 249, 251, 251]}, "dispersion_cm-1": {"(ζ, 0, 0)": {"ζ = 0": [0, 0, 0, 67, 67, 86, 86, 95, 95, 102, 108, 108, 108, 115, 116, 116, 119, 122, 122, 123, 127, 141, 141, 154, 154, 155, 166, 166, 177, 187, 204, 204, 205, 209, 211, 222, 222, 224, 224, 224, 224, 231, 232, 232, 246, 246, 277, 290], "ζ = 1/4*": [34, 35, 58, 65, 74, 89, 89, 89, 94, 95, 102, 103, 104, 110, 112, 121, 122, 127, 127, 127, 129, 137, 138, 148, 163, 163, 163, 171, 172, 186, 202, 206, 206, 208, 209, 214, 219, 222, 222, 223, 224, 224, 230, 241, 248, 249, 279, 287], "ζ = 1/2": [58, 60, 63, 72, 79, 80, 86, 91, 94, 96, 98, 100, 102, 109, 116, 121, 123, 124, 125, 133, 134, 141, 147, 149, 151, 155, 167, 169, 178, 182, 200, 202, 205, 210, 210, 211, 216, 219, 220, 223, 223, 224, 230, 241, 250, 251, 282, 283]}, "(ζ, ζ, 0)": {"ζ = 0": [0, 0, 0, 67, 67, 86, 86, 95, 95, 102, 108, 108, 108, 115, 116, 116, 119, 122, 122, 123, 127, 141, 141, 154, 154, 155, 166, 166, 177, 187, 204, 204, 205, 209, 211, 222, 222, 224, 224, 224, 224, 231, 232, 232, 246, 246, 277, 290], "ζ = 1/3*": [61, 67, 67, 70, 70, 70, 92, 92, 92, 92, 94, 110, 114, 114, 116, 116, 120, 128, 128, 137, 137, 144, 144, 145, 145, 156, 157, 167, 182, 182, 198, 204, 204, 205, 214, 215, 215, 216, 216, 225, 225, 227, 227, 244, 244, 254, 282, 282], "ζ = 1/2": [58, 60, 63, 72, 79, 80, 86, 91, 94, 96, 98, 100, 102, 109, 116, 121, 123, 124, 125, 133, 134, 141, 147, 149, 151, 155, 167, 169, 178, 182, 200, 202, 205, 210, 210, 211, 216, 219, 220, 223, 223, 224, 230, 241, 250, 251, 282, 283]}, "(0, 0, ζ)": {"ζ = 0": [0, 0, 0, 67, 67, 86, 86, 95, 95, 102, 108, 108, 108, 115, 116, 116, 119, 122, 122, 123, 127, 141, 141, 154, 154, 155, 166, 166, 177, 187, 204, 204, 205, 209, 211, 222, 222, 224, 224, 224, 224, 231, 232, 232, 246, 246, 277, 290], "ζ = 1/4*": [44, 44, 72, 82, 82, 82, 82, 101, 102, 102, 107, 107, 111, 113, 117, 117, 120, 122, 122, 125, 130, 140, 140, 146, 146, 160, 171, 177, 177, 187, 189, 189, 203, 206, 206, 211, 211, 226, 226, 227, 227, 238, 238, 239, 247, 247, 255, 279], "ζ = 1/2": [72, 72, 72, 72, 103, 103, 106, 106, 106, 106, 112, 112, 113, 113, 113, 113, 119, 119, 119, 119, 121, 121, 152, 152, 164, 164, 164, 164, 181, 181, 195, 195, 195, 195, 198, 198, 216, 216, 227, 227, 227, 227, 245, 245, 245, 245, 257, 257]}}, "density_of_states": {"bin_width_cm-1": 20, "percent_of_modes": [0, 0, 1, 6, 12, 14, 13, 7, 6, 8, 12, 10, 8, 2, 1]}, "mean_frequency_cm-1": 159, "mean_frequency_by_element_cm-1": {"Hf": 115, "Nb": 185, "Ga": 185}, "debye_temperature_of_the_mean_frequency_K": 304, "widest_gap_cm-1": 0, "zero_point_energy_meV_per_atom": 29.5, "vibrational_free_energy_meV_per_atom": {"50 K": 29, "100 K": 25, "200 K": 6, "298 K": -25, "600 K": -161, "1000 K": -402}, "vibrational_entropy_J_per_K_mol_atoms": {"50 K": 3.2, "100 K": 11.5, "200 K": 25.1, "298 K": 34.3, "600 K": 51.2, "1000 K": 63.8}, "isochoric_heat_capacity_J_per_K_mol_atoms": {"50 K": 7.4, "100 K": 16.4, "200 K": 22.2, "298 K": 23.6, "600 K": 24.6, "1000 K": 24.8}, "isochoric_specific_heat_at_298_K_J_per_g_K": 0.203, "mean_on_site_force_constant_N_per_m": {"Hf": 154, "Nb": 202, "Ga": 153}, "rms_displacement_along_one_axis_at_298_K_Å": {"Hf": 0.066, "Nb": 0.061, "Ga": 0.071}, "rms_displacement_along_one_axis_at_0_K_Å": {"Hf": 0.03, "Nb": 0.033, "Ga": 0.039}, "rms_displacement_by_axis_at_298_K_Å": {"Hf": {"c": 0.069, "perpendicular to c": 0.065}, "Nb": {"c": 0.055, "perpendicular to c": 0.063}, "Ga": {"c": 0.082, "perpendicular to c": 0.065}}}, "ground_state": {"method": "r²SCAN", "program": "dft", "energy_above_hull_meV_per_atom": 0, "magnetic_order": "none"}, "notes_on_the_results": {"notes": ["The zone's boundary is listed only where a wave doubles the cell. The softest mode there has 64% of its kinetic energy on Hf, 22% on Ga and 14% on Nb, and moves the atoms mostly along c.", "The spectrum has no gap wider than 6 cm⁻¹."]}, "run_times": {"this_property": ["r²SCAN single point, 26 runs: from 18 s (16 atoms, 480 k-points) to 4.2 min (32 atoms, 240 k-points) on 16 vCPUs (AMD EPYC), summing to 80 min.", "phonopy, phonon spectrum and thermal properties from given force constants (16 atoms): 3 s on 4 vCPUs (Intel Xeon).", "phonopy, phonon density of states from given force constants (16 atoms): 3 s on 4 vCPUs (Intel Xeon).", "phonopy, phonon dispersion from given force constants (16 atoms): 3 s on 4 vCPUs (Intel Xeon).", "Together these used 21 vCPU-hours."]}}